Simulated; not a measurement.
{"formula": "Sr2NiPd2", "space_group": "Immm", "property": "Bader charges", "method": {"name": "r²SCAN, with Bader's analysis of the density", "program": "our DFT code", "known_error": "In our tests on over 100 crystals, our DFT code's and VASP's mean charges of an element differed by 0.01 e in the median, and by about 0.3 e at most, in perchlorates, where our DFT code's match a calculation with all the electrons."}, "notes": ["A Bader charge is not an oxidation state: in a salt it's usually smaller, and in an alloy it also counts how the atoms share the space.", "Our own script averages the atoms' charges, and gives any maximum of the density on a bond between two like atoms of a non-metal or metalloid to those atoms.", "Electrons between the atoms, as in an electride, count as an atom's unless the density has a maximum there."], "caution": "The crystal's structure or ground state is in some doubt; see the notes after the results.", "structure": {"cell": {"a": 4.361, "b": 5.606, "c": 9.204}, "sites": [["Sr", "4i", 0, 0, 0.3048], ["Ni", "2b", 0, 0.5, 0.5], ["Pd", "4g", 0, 0.2437, 0]], "relaxed_in": "r²SCAN", "starting_structure": "a calculated one from the Alexandria database"}, "values": {"mean_charges_e": {"Sr": 1.29, "Ni": -0.48, "Pd": -1.05}, "mean_basin_volumes_Å3": {"Sr": 19.6, "Ni": 21.5, "Pd": 26.0}}, "ground_state": {"method": "r²SCAN", "program": "our DFT code", "energy_above_hull_meV_per_atom": 87, "magnetic_order": "antiferromagnetic", "kind_of_order_is_decided_in_this_method": false}, "notes_on_the_results": {"notes": ["The remaining notes are on the crystal's structure and ground state.", "The magnetic order is undecided, since the lowest states are too close to rank with confidence. Only some starts reach its moments, and DFT often gives such a metal moments that the real one lacks, so this one's may not be real."]}, "run_times": {"this_property": ["Our DFT code, r²SCAN single point with Bader charges (10 atoms, 480 k-points, spin-polarised): 71 s on 16 vCPUs (AMD EPYC)."]}}